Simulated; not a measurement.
{"formula": "Y8CoAg2", "space_group": "Cm", "property": "Bader charges", "method": {"name": "r²SCAN, with Bader's analysis of the density", "program": "our DFT code", "known_error": "In our tests on over 100 crystals, our DFT code's and VASP's mean charges of an element differed by 0.01 e in the median, and by about 0.3 e at most, in perchlorates, where our DFT code's match a calculation with all the electrons."}, "notes": ["Sites are numbered by element in the order of the structure's list, and are given only where an element's atoms differ by 0.05 e or more.", "A Bader charge is not an oxidation state: in a salt it's usually smaller, and in an alloy it also counts how the atoms share the space.", "Our own script averages the atoms' charges, and gives any maximum of the density on a bond between two like atoms of a non-metal or metalloid to those atoms.", "The remaining notes are on the crystal's structure and ground state.", "r²SCAN puts the magnetic metals Cr, Fe and Co too low in energy beside many of their compounds, so one that has been made can seem unstable, most of all where that element is among its competing phases.", "r²SCAN can give a metal moments that are too large, or that the real one lacks, and can choose the wrong order."], "caution": "Some of these results are doubtful; see the notes after them.", "values": {"mean_charges_e": null}, "structure": {"cell": {"a": 7.425, "b": 16.055, "c": 6.036, "beta": 121.98}, "sites": [["Y", "2a", 0, 0, 0], ["Y", "2a", 0.4688, 0, 0.6625], ["Y", "4b", -0.0025, 0.1113, 0.489], ["Y", "4b", 0.2343, 0.3029, 0.8089], ["Y", "4b", 0.4642, 0.114, 0.1493], ["Co", "2a", 0.7235, 0, 0.5089], ["Ag", "4b", 0.2267, 0.2196, 0.3093]], "relaxed_in": "r²SCAN", "starting_structure": "a calculated one from the Alexandria database"}, "ground_state": {"method": "r²SCAN", "program": "our DFT code", "energy_above_hull_meV_per_atom": 92, "magnetic_order": "ferromagnetic", "kind_of_order_is_decided_in_this_method": false}, "notes_on_the_results": {"notes": ["A run for this analysis departs from the ground state's: a moment differs by 1.58 μB. So one of the two isn't converged, or they are in different states. For that reason its figures, which follow, don't count as the crystal's values.", "Bader charges, in e, as each element's mean: Y +0.86, Co −2.72 and Ag −2.09.", "Where an element's atoms differ, their charges by site are: Y1 +0.66, Y2 +0.52, Y3 +0.92, Y4 +1.02 and Y5 +0.92.", "The atoms' regions have mean volumes, in Å³, of: Y 24.6, Co 32.0 and Ag 38.3.", "The remaining notes are on the crystal's structure and ground state.", "The magnetic order is undecided, since no order with opposed spins was tried."]}, "run_times": {"this_property": ["Our DFT code, r²SCAN single point with Bader charges (11 atoms, 297 k-points, spin-polarised): 24 min on 16 vCPUs (Intel Xeon)."]}}